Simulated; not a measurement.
{"formula": "La3ONS2", "space_group": "C2/m", "property": "band gap under pressure", "method": {"name": "r²SCAN, from cells of slightly less and more volume with the shape and atoms relaxed, at 0 K", "program": "dft", "known_error": "In our tests of r²SCAN on nine mostly stiff crystals without moments, the gap's dE/d ln V was on average 1.0 eV from the measured one and its dE/dP 7 meV per GPa, though a soft crystal's error per GPa can be many times that."}, "notes": ["The remaining notes are on the crystal's structure and ground state.", "The gap in r²SCAN is typically 20 to 30% too narrow, by our tests."], "values": {"gap_slope_with_pressure_meV_per_GPa": -52.0, "gap_slope_with_log_volume_eV": 3.25, "least_direct_gap_slope_with_log_volume_eV": 3.25, "hydrostatic_bulk_modulus_GPa": 62.4}, "structure": {"cell": {"a": 15.88, "b": 4.091, "c": 10.07, "beta": 97.78}, "sites": [["La", "4i", 0.0447, 0, 0.2696], ["La", "4i", 0.2014, 0, 0.6706], ["La", "4i", 0.3854, 0, 0.0481], ["O", "4i", 0.4663, 0, 0.8565], ["N", "4i", 0.1013, 0, 0.8105], ["S", "4i", 0.2108, 0, 0.1552], ["S", "4i", 0.369, 0, 0.5235]], "relaxed_in": "r²SCAN", "starting_structure": "a calculated one, made by putting other elements into a structure from the Materials Project or the Crystallography Open Database and relaxing it with the learned potential PET-OMat"}, "ground_state": {"method": "r²SCAN", "program": "dft", "energy_above_hull_meV_per_atom": 4, "band_gap_eV": 2.28, "magnetic_order": "none"}, "notes_on_the_results": {"notes": ["With 2% less and more volume (steps of 0.02 in ln V), and the shape and atoms relaxed, the pressure changes by +1.22 and −1.28 GPa, which is a bulk modulus of 62.4 GPa. Each 1% of volume changes a by 0.36%, b by 0.20% and c by 0.52%, and the angles too.", "The r²SCAN gap changes by −62 meV when squeezed and by +68 meV when stretched, so dE/d ln V is 3.25 eV and dE/dP is −52.0 meV per GPa.", "The gap stays direct, so the least direct gap has nearly the same slope."]}, "run_times": {"this_property": ["r²SCAN relaxation in a fixed cell, 9 runs (14 atoms, 120 k-points): from 16 s (3 steps) to 35 s (5 steps) on 16 vCPUs (AMD EPYC), summing to 3.7 min.", "r²SCAN single point with band energies, 3 runs (14 atoms, 36 k-points, bands at 36 k-points): 23 to 29 s each on 4 vCPUs (AMD EPYC), summing to 76 s.", "Together these used 64 vCPU-minutes."]}}